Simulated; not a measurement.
{"formula": "Zn2Si2As3P", "space_group": "C2", "property": "point defect", "of": {"defect": "Al on Si's site"}, "method": {"name": "HSE06 supercell at one k-point, with the atoms held where r²SCAN left them after a search in PBEsol, and corrected for its size", "program": "VASP 6.6.1, with our DFT code for the band gap and the permittivities, and pydefect 0.10.1 for the correction", "known_error": "Only two deep acceptors' levels were checked, which were 0.06 and 0.13 eV deeper than measured."}, "notes": ["Charges from +1 to −1 were calculated, in a supercell of 48 atoms whose images lie 10.3 Å apart. There, at one mean-value k-point, away from Γ, VASP relaxed six defect structures with PBEsol, and then, with r²SCAN, the best at each charge that the defect held. A relaxation stops, often at its first step in the second functional, once it is predicted to gain under 4 meV more in the first or 8 meV in the second, and that gain is counted. One that runs out of steps may have up to 50 meV left. The size correction (after Kumagai and Oba) uses a static permittivity of 12.2 to 12.3 by axis.", "Only the nearest neighbours are listed, so longer bonds may be left out.", "A shallow level's depth isn't the hybrid's own, since the model takes its mass and permittivity from the study in r²SCAN.", "The remaining notes are on the crystal's structure and ground state.", "The gap in r²SCAN is typically 20 to 30% too narrow, by our tests."], "caution": "Some of these results are doubtful; see the notes after them.", "structure": {"cell": {"a": 12.112, "b": 5.557, "c": 5.537, "beta": 116.85}, "sites": [["Zn", "4c", 0.1212, 0, 0.8621], ["Si", "4c", 0.1232, 0.514, 0.3786], ["As", "2a", 0, 0.2726, 0], ["As", "4c", 0.2499, 0.7599, 0.2611], ["P", "2b", 0, 0.74, 0.5]], "relaxed_in": "r²SCAN", "starting_structure": "a calculated one from the Materials Project"}, "values": {"host_band_gap_eV": 1.79, "stable_charges": [0, -1], "transition_levels": [{"charges": "0/-1", "above_valence_band_eV": 0.03, "below_conduction_band_eV": 1.76, "kind": "shallow acceptor"}]}, "ground_state": {"method": "r²SCAN", "program": "our DFT code", "energy_above_hull_meV_per_atom": 4, "magnetic_order": "none"}, "notes_on_the_results": {"notes": ["VASP then ran HSE06 on two of the defect's structures and on the perfect cell, with the atoms held. Those are the states that were stable in r²SCAN or might become so, and the hybrid hasn't tested any other charge. The valence-band top is the perfect cell's highest level, moved by r²SCAN's step from its k-point to the true top, and the gap of 1.8 eV is HSE06's by our DFT code.", "As the Fermi level rises through the gap, the defect's charge goes from 0 to −1. (0/−1) is shallow: no deeper state of its hole was found, and a hydrogen-like model with a calculated band mass of 0.3 free-electron masses binds it by roughly 0.028 eV. No positive state was found to be stable in the gap.", "Counting from the valence-band top, the study from r²SCAN's energies, in the same gap, has (0/−1) shallow, about 0.028 eV from the valence-band top by a hydrogen-like model.", "At a charge of −1, it has 1 P at 2.34 Å and 3 As at 2.42 Å, where Si had 1 P at 2.27 Å and 3 As at 2.36 Å.", "In HSE06 some of the charge is in a band at a charge of 0, so that state is left out.", "These further numbers aren't settled. A state at a charge of 0 isn't counted, since some of the charge is in a band. If it is counted, then by HSE06's own states, at 0 and −1, (0/−1) lies 0.16 eV above the valence-band top. The energy of so spread a hole depends on the cell. At its one k-point, the perfect crystal's highest filled level lies 0.19 eV below the valence-band top, and the hole gains up to 0.13 eV by exchange with itself."]}, "run_times": {"this_property": ["Our DFT code, r²SCAN single point (8 atoms, 60 k-points): 9 s on 4 vCPUs (AMD EPYC).", "Our DFT code, HSE06 single point with band energies (8 atoms, 5×5×5 k-mesh, bands at 3 k-points): 1.8 min on 16 vCPUs (AMD EPYC).", "Our DFT code, r²SCAN single point with band energies (8 atoms, 135 k-points, bands at 4 k-points): 13 s on 4 vCPUs (AMD EPYC).", "Our DFT code, r²SCAN DFPT Γ-point phonons, permittivity and Born charges with their ground state (8 atoms, 128 k-points, 9×9×9 k-mesh for the density and further k-points of its own for the field's response): 88 s on 16 vCPUs (AMD EPYC).", "pydefect, finite-size charge corrections, 6 runs: 1 to 3 s each on 4 vCPUs, summing to 15 s.", "Its runs, timed or not, include those on the perfect crystal, and the semilocal search for the defect's structures."]}}